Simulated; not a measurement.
{"material": "amorphous Er₀.₆Si₀.₄O₁.₇ on Si", "family": "amorphous insulators on silicon, germanium and other cubic channels", "design": {"channel": "Si", "host": "Er", "guest": "Si", "share": 0.4, "nitrogen": 0}, "what": "one periodic stack of amorphous Er₀.₆Si₀.₄O₁.₇ and Si(001), with two interfaces", "formula": "Er26O89Si105", "method": "A stack is periodic, with two abrupt interfaces on Si(001), and has no native oxide, interlayer, hydrogen or fixed charge. The insulator has just enough extra anions to take the electrons of the faces' cut bonds. The insulator was melted and quenched between the faces by the learned potential PET-MAD, with every mass set to 25 u, under restraints that keep the channel whole, its back bonds free of anions, the anions apart and the film unpolarised. Then r²SCAN relaxed it for up to about eight steps at one k-point, with the channel's inner planes held, and lined up the two sides by the potentials at their atoms. The insulator's edges are medians over 6 cells of the glass alone, which PET-MAD quenched and r²SCAN relaxed. They are from PBE0 with 1/ε∞ of exact exchange, in one snapshot of PET-MAD's zero-point and 300 K vibrations. The channel's edges are HSE06's at r²SCAN's lattice, with the valence edge raised as spin–orbit coupling raises r²SCAN's. The code is our DFT code, but for the channel's lattice and spin–orbit shift and the glass's ε∞, which are VASP's.", "check_against_measurements": {"summary": "This method failed its check, against internal photoemission from one group on 12 channels and photoemission from seven groups on silicon. Between channels, a change in the insulator's conduction edge over the channel's valence edge was 0.68 eV off (root mean square), where 0.5 was allowed and predicting no change gives 0.70. A change of insulator was 0.69 eV off for electrons, against 0.64, and 0.87 for holes, against 0.92. Without silica, both were about twice as far off as predicting no change. Against internal photoemission, the conduction edges of insulators other than silica lay 0.5 eV too low on silicon, on average, and 0.5 eV too high on germanium. Barriers for holes were 0.7 eV too high on average, and Al₂O₃'s and HfO₂'s on silicon 0.9 to 2.3 eV too high. Nine of the alloy channels weren't compared, SiGe among them. The channel's gap, which the barrier for electrons subtracts, is unchecked, as are the density, the permittivity and the bonds.", "properties": {}}, "known_limit": "Where our DFT code holds a lanthanide's 4f shell in the core, it uses pslibrary's PAW files with an added f projector. That projector was set by agreement with VASP, so a repeat in VASP isn't wholly independent.", "caveats": ["The potential feels no long-range field, and it sets where the ions near the interface end up, and so the interface's dipole. Melting eight pairs again in r²SCAN moved their mean barriers by up to 0.7 eV, and the standard errors leave that out.", "A stack has a gap if r²SCAN gives it over 0.3 eV at its one k-point. The others are averaged in, and the mean is unsound if they are the majority.", "The learned potential treated Er as Y. DFT has Er with its 4f shell in the core, so the edges leave out any 4f levels.", "By our own rule, a cell is partly crystallised if its cations' strongest Bragg peak is over half a perfect crystal's. Glassy ones have 0.15 to 0.4 of it, and some lie between.", "The hybrid's gaps of these glasses can miss those of real films by about 2 eV either way. Silica's is 9.9 eV against a measured 8.9 (Afanas'ev and Stesmans, 2000)."], "this_stack": {"electron_barrier_ev": 1.796, "hole_barrier_ev": 3.937, "r2scan_gap_at_one_k_point_ev": 1.091}, "mean_of_all_stacks": {"electron_barrier_ev": 2.147, "hole_barrier_ev": 3.586, "percent_with_a_gap": 100.0}, "partly_crystallised": false, "strongest_bragg_peak_of_the_cations": 0.211, "mean_atom_of_the_channel_faces": {"bonds_to_insulator_anions": 2.0, "bonds_to_insulator_cations": 0.0, "bonds_along_the_face": 0.0, "share_with_under_four_bonds": 0.0}, "largest_force_left_ev_angstrom": 0.157, "quench_ps": 13.8, "structure_from_learned_potential": {"lattice_angstrom": [[10.88, 0.0, 0.0], [0.0, 10.88, 0.0], [0.0, 0.0, 31.134]], "sites_fractional": [["Si", 0.982, 0.9945, 0.4415], ["Si", 0.2835, 0.2779, 0.4359], ["Si", 0.0492, 0.516, 0.4427], ["Si", 0.2465, 0.7319, 0.4363], ["Si", 0.5174, 0.0288, 0.4304], ["Si", 0.7298, 0.2254, 0.4401], ["Si", 0.4861, 0.4886, 0.4327], ["Si", 0.7744, 0.7819, 0.4449], ["Si", 0.1333, 0.3766, 0.393], ["Si", 0.3808, 0.1386, 0.3889], ["Si", 0.1294, 0.8831, 0.3988], ["Si", 0.3784, 0.6267, 0.3889], ["Si", 0.6326, 0.3744, 0.3951], ["Si", 0.8746, 0.1263, 0.3941], ["Si", 0.6314, 0.875, 0.3951], ["Si", 0.8837, 0.6258, 0.4036], ["Si", 0.0011, 0.2519, 0.3509], ["Si", 0.2513, 0.0028, 0.3509], ["Si", 0.0025, 0.7518, 0.3538], ["Si", 0.2506, 0.5014, 0.3476], ["Si", 0.5088, 0.2586, 0.3475], ["Si", 0.7523, 0.0008, 0.3496], ["Si", 0.5057, 0.755, 0.3493], ["Si", 0.7582, 0.5055, 0.3536], ["Si", 0.125, 0.125, 0.3058], ["Si", 0.375, 0.375, 0.3058], ["Si", 0.125, 0.625, 0.3058], ["Si", 0.375, 0.875, 0.3058], ["Si", 0.625, 0.125, 0.3058], ["Si", 0.875, 0.375, 0.3058], ["Si", 0.625, 0.625, 0.3058], ["Si", 0.875, 0.875, 0.3058], ["Si", 0.0, 0.0, 0.2621], ["Si", 0.25, 0.25, 0.2621], ["Si", 0.0, 0.5, 0.2621], ["Si", 0.25, 0.75, 0.2621], ["Si", 0.5, 0.0, 0.2621], ["Si", 0.75, 0.25, 0.2621], ["Si", 0.5, 0.5, 0.2621], ["Si", 0.75, 0.75, 0.2621], ["Si", 0.125, 0.375, 0.2184], ["Si", 0.375, 0.125, 0.2184], ["Si", 0.125, 0.875, 0.2184], ["Si", 0.375, 0.625, 0.2184], ["Si", 0.625, 0.375, 0.2184], ["Si", 0.875, 0.125, 0.2184], ["Si", 0.625, 0.875, 0.2184], ["Si", 0.875, 0.625, 0.2184], ["Si", 0.0, 0.25, 0.1747], ["Si", 0.25, 0.0, 0.1747], ["Si", 0.0, 0.75, 0.1747], ["Si", 0.25, 0.5, 0.1747], ["Si", 0.5, 0.25, 0.1747], ["Si", 0.75, 0.0, 0.1747], ["Si", 0.5, 0.75, 0.1747], ["Si", 0.75, 0.5, 0.1747], ["Si", 0.125, 0.125, 0.131], ["Si", 0.375, 0.375, 0.131], ["Si", 0.125, 0.625, 0.131], ["Si", 0.375, 0.875, 0.131], ["Si", 0.625, 0.125, 0.131], ["Si", 0.875, 0.375, 0.131], ["Si", 0.625, 0.625, 0.131], ["Si", 0.875, 0.875, 0.131], ["Si", 0.001, 0.997, 0.0853], ["Si", 0.251, 0.2488, 0.0873], ["Si", 0.9994, 0.5018, 0.0871], ["Si", 0.2457, 0.7549, 0.0873], ["Si", 0.5017, 0.9981, 0.0881], ["Si", 0.7508, 0.2489, 0.0873], ["Si", 0.4989, 0.5025, 0.088], ["Si", 0.7501, 0.75, 0.0852], ["Si", 0.1306, 0.3784, 0.0446], ["Si", 0.3769, 0.1222, 0.0449], ["Si", 0.1257, 0.8756, 0.0389], ["Si", 0.3746, 0.6302, 0.0462], ["Si", 0.6251, 0.3805, 0.0453], ["Si", 0.8739, 0.1204, 0.0425], ["Si", 0.6217, 0.8739, 0.042], ["Si", 0.8734, 0.6229, 0.0408], ["Si", 0.9809, 0.2737, 0.0054], ["Si", 0.2773, 0.9834, 0.9978], ["Si", 0.0248, 0.7183, 0.998], ["Si", 0.2413, 0.5222, 0.0017], ["Si", 0.5173, 0.2391, 0.0041], ["Si", 0.72, 0.0239, 0.9994], ["Si", 0.4754, 0.7661, 0.9995], ["Si", 0.766, 0.4749, 0.998], ["O", 0.5366, 0.7596, 0.8186], ["Si", 0.088, 0.4164, 0.5371], ["Er", 0.4669, 0.3479, 0.714], ["O", 0.5119, 0.8279, 0.5313], ["Er", 0.3693, 0.5629, 0.5184], ["Er", 0.7385, 0.7753, 0.8232], ["O", 0.2559, 0.1698, 0.5982], ["O", 0.0478, 0.6541, 0.6338], ["O", 0.1155, 0.0715, 0.6948], ["Er", 0.3622, 0.1699, 0.9147], ["Si", 0.0551, 0.2893, 0.9118], ["O", 0.3039, 0.943, 0.5422], ["O", 0.6991, 0.1403, 0.8868], ["O", 0.6201, 0.1233, 0.4498], ["O", 0.1767, 0.0542, 0.8607], ["O", 0.7817, 0.3734, 0.8272], ["O", 0.503, 0.0077, 0.9149], ["O", 0.7186, 0.7587, 0.4934], ["O", 0.3094, 0.4911, 0.9565], ["Er", 0.8171, 0.176, 0.8332], ["Er", 0.6149, 0.6143, 0.6211], ["O", 0.6682, 0.8911, 0.8761], ["Si", 0.0233, 0.9056, 0.5948], ["Er", 0.179, 0.1166, 0.5327], ["O", 0.1368, 0.4201, 0.6606], ["O", 0.6833, 0.7767, 0.5834], ["O", 0.0277, 0.5332, 0.5634], ["O", 0.3563, 0.6847, 0.7745], ["Si", 0.2251, 0.3878, 0.7923], ["O", 0.9174, 0.9004, 0.6312], ["Si", 0.1811, 0.4846, 0.7056], ["O", 0.0676, 0.8388, 0.759], ["O", 0.8632, 0.7193, 0.6954], ["O", 1.0, 0.9243, 0.8982], ["Er", 0.1673, 0.7231, 0.8041], ["O", 0.7018, 0.9214, 0.6818], ["Si", 0.8297, 0.2718, 0.7163], ["O", 0.0381, 0.2342, 0.9595], ["O", 0.6898, 0.2377, 0.6989], ["O", 0.7155, 0.4977, 0.9491], ["Er", 0.7403, 0.9684, 0.6141], ["O", 0.2244, 0.0596, 0.7764], ["O", 0.8264, 0.4091, 0.7409], ["Si", 0.0859, 0.6589, 0.5831], ["Er", 0.9245, 0.527, 0.6694], ["O", 0.3275, 0.5132, 0.6994], ["O", 0.3787, 0.1422, 0.8414], ["Er", 0.0702, 0.7988, 0.6854], ["O", 0.1762, 0.2617, 0.8149], ["O", 0.5233, 0.5626, 0.4749], ["O", 0.1464, 0.8935, 0.6236], ["O", 0.3283, 0.2292, 0.6721], ["O", 0.3208, 0.8545, 0.8286], ["O", 0.6226, 0.698, 0.6954], ["O", 0.92, 0.2985, 0.6761], ["Si", 0.6527, 0.0125, 0.907], ["Si", 0.3922, 0.8833, 0.5064], ["O", 0.8745, 0.373, 0.993], ["O", 0.4896, 0.3807, 0.868], ["Er", 0.0307, 0.0329, 0.7567], ["O", 0.0197, 0.0377, 0.5718], ["O", 0.6254, 0.6013, 0.8734], ["O", 0.7807, 0.5915, 0.7983], ["Er", 0.4188, 0.7067, 0.7051], ["O", 0.1298, 0.6145, 0.9842], ["Er", 0.3298, 0.8466, 0.6106], ["O", 0.6611, 0.1131, 0.8002], ["O", 0.0993, 0.6034, 0.7168], ["O", 0.2427, 0.2098, 0.4785], ["Er", 0.6774, 0.307, 0.6286], ["Si", 0.6661, 0.8333, 0.5349], ["O", 0.4813, 0.5327, 0.5724], ["O", 0.4721, 0.1615, 0.7425], ["O", 0.4332, 0.979, 0.4705], ["Er", 0.4761, 0.5462, 0.8256], ["O", 0.0241, 0.7846, 0.5628], ["Er", 0.5228, 0.2502, 0.8144], ["O", 0.0388, 0.2811, 0.5523], ["Er", 0.1972, 0.5251, 0.8964], ["Er", 0.3441, 0.495, 0.6194], ["O", 0.4074, 0.0176, 0.643], ["Er", 0.4804, 0.7999, 0.8914], ["Si", 0.7365, 0.7906, 0.7076], ["O", 0.9928, 0.422, 0.9008], ["O", 0.3742, 0.3946, 0.451], ["Si", 0.3815, 0.1601, 0.6272], ["O", 0.3742, 0.6166, 0.8816], ["O", 0.7892, 0.2586, 0.4855], ["O", 0.7704, 0.4889, 0.6294], ["O", 0.9709, 0.748, 0.9502], ["O", 0.0393, 0.44, 0.4875], ["O", 0.4594, 0.8979, 0.7514], ["O", 0.0176, 0.061, 0.4863], ["Er", 0.1036, 0.2166, 0.6473], ["O", 0.3222, 0.765, 0.4828], ["O", 0.8698, 0.1655, 0.7501], ["Si", 0.2443, 0.1276, 0.8214], ["O", 0.8813, 0.8855, 0.4522], ["O", 0.7371, 0.8498, 0.7568], ["O", 0.6241, 0.1379, 0.994], ["O", 0.7281, 0.9686, 0.54], ["O", 0.2368, 0.6636, 0.5783], ["O", 0.3733, 0.3832, 0.7841], ["Si", 0.7484, 0.4547, 0.7837], ["Si", 0.0317, 0.0393, 0.8687], ["O", 0.1622, 0.3854, 0.7446], ["O", 0.2359, 0.4279, 0.5455], ["O", 0.2004, 0.307, 0.9023], ["O", 0.2488, 0.0581, 0.9548], ["O", 0.8777, 0.7134, 0.8735], ["O", 0.7372, 0.9786, 0.9499], ["O", 0.5175, 0.7031, 0.9543], ["O", 0.7819, 0.1594, 0.5985], ["O", 0.1542, 0.6231, 0.4553], ["O", 0.985, 0.1775, 0.8838], ["O", 0.4703, 0.2929, 0.958], ["O", 0.5043, 0.2189, 0.6092], ["Er", 0.6357, 0.0427, 0.7382], ["O", 0.4237, 0.6846, 0.6366], ["Si", 0.4198, 0.8156, 0.7928], ["Er", 0.5073, 0.4952, 0.928], ["Er", 0.3198, 0.0339, 0.7121], ["O", 0.278, 0.8369, 0.6901], ["O", 0.9555, 0.0244, 0.8242], ["O", 0.6023, 0.4276, 0.774], ["Si", 0.9918, 0.7746, 0.8996], ["Er", 0.8682, 0.1435, 0.5342], ["O", 0.112, 0.7115, 0.877], ["Er", 0.8047, 0.5211, 0.8831], ["O", 0.3702, 0.8676, 0.9849], ["O", 0.5249, 0.4393, 0.6552], ["O", 0.193, 0.5098, 0.8207]]}, "structure_after_r2scan": {"lattice_angstrom": [[10.88, 0.0, 0.0], [0.0, 10.88, 0.0], [0.0, 0.0, 31.134]], "sites_fractional": [["Si", 0.9785, 0.9906, 0.4409], ["Si", 0.2795, 0.2713, 0.4362], ["Si", 0.0448, 0.5131, 0.4421], ["Si", 0.2443, 0.7257, 0.4368], ["Si", 0.5143, 0.023, 0.4307], ["Si", 0.7274, 0.2183, 0.4402], ["Si", 0.4816, 0.4822, 0.4336], ["Si", 0.7711, 0.7797, 0.4446], ["Si", 0.1301, 0.3727, 0.3937], ["Si", 0.3791, 0.1344, 0.3894], ["Si", 0.1289, 0.8797, 0.3996], ["Si", 0.3772, 0.6222, 0.3896], ["Si", 0.6307, 0.3707, 0.3964], ["Si", 0.8728, 0.1229, 0.3939], ["Si", 0.6285, 0.8712, 0.3952], ["Si", 0.8811, 0.6231, 0.4041], ["Si", 0.9989, 0.2497, 0.3506], ["Si", 0.2497, 0.0005, 0.3508], ["Si", 0.0013, 0.7498, 0.354], ["Si", 0.2483, 0.4984, 0.3479], ["Si", 0.507, 0.2561, 0.348], ["Si", 0.7499, 0.9983, 0.3495], ["Si", 0.503, 0.7518, 0.3493], ["Si", 0.7553, 0.5027, 0.3537], ["Si", 0.125, 0.125, 0.3058], ["Si", 0.375, 0.375, 0.3058], ["Si", 0.125, 0.625, 0.3058], ["Si", 0.375, 0.875, 0.3058], ["Si", 0.625, 0.125, 0.3058], ["Si", 0.875, 0.375, 0.3058], ["Si", 0.625, 0.625, 0.3058], ["Si", 0.875, 0.875, 0.3058], ["Si", 0.0, 0.0, 0.2621], ["Si", 0.25, 0.25, 0.2621], ["Si", 0.0, 0.5, 0.2621], ["Si", 0.25, 0.75, 0.2621], ["Si", 0.5, 0.0, 0.2621], ["Si", 0.75, 0.25, 0.2621], ["Si", 0.5, 0.5, 0.2621], ["Si", 0.75, 0.75, 0.2621], ["Si", 0.125, 0.375, 0.2184], ["Si", 0.375, 0.125, 0.2184], ["Si", 0.125, 0.875, 0.2184], ["Si", 0.375, 0.625, 0.2184], ["Si", 0.625, 0.375, 0.2184], ["Si", 0.875, 0.125, 0.2184], ["Si", 0.625, 0.875, 0.2184], ["Si", 0.875, 0.625, 0.2184], ["Si", 0.0, 0.25, 0.1747], ["Si", 0.25, 0.0, 0.1747], ["Si", 0.0, 0.75, 0.1747], ["Si", 0.25, 0.5, 0.1747], ["Si", 0.5, 0.25, 0.1747], ["Si", 0.75, 0.0, 0.1747], ["Si", 0.5, 0.75, 0.1747], ["Si", 0.75, 0.5, 0.1747], ["Si", 0.125, 0.125, 0.131], ["Si", 0.375, 0.375, 0.131], ["Si", 0.125, 0.625, 0.131], ["Si", 0.375, 0.875, 0.131], ["Si", 0.625, 0.125, 0.131], ["Si", 0.875, 0.375, 0.131], ["Si", 0.625, 0.625, 0.131], ["Si", 0.875, 0.875, 0.131], ["Si", 0.9993, 0.9975, 0.0846], ["Si", 0.2493, 0.2493, 0.0867], ["Si", 0.9984, 0.5026, 0.0863], ["Si", 0.2436, 0.7545, 0.087], ["Si", 0.501, 0.9993, 0.087], ["Si", 0.7486, 0.2498, 0.0864], ["Si", 0.4977, 0.5029, 0.088], ["Si", 0.7496, 0.7514, 0.0845], ["Si", 0.1279, 0.3781, 0.0431], ["Si", 0.3718, 0.1207, 0.0435], ["Si", 0.1204, 0.8712, 0.0374], ["Si", 0.3708, 0.6275, 0.046], ["Si", 0.6182, 0.3793, 0.0437], ["Si", 0.8716, 0.1215, 0.0409], ["Si", 0.6227, 0.8761, 0.04], ["Si", 0.8696, 0.6221, 0.0389], ["Si", 0.9771, 0.2753, 0.0036], ["Si", 0.2743, 0.9758, 0.9976], ["Si", 0.0195, 0.7145, 0.9943], ["Si", 0.2379, 0.522, 0.9998], ["Si", 0.5083, 0.2387, 0.0015], ["Si", 0.7165, 0.0306, 0.9964], ["Si", 0.474, 0.7626, 0.0006], ["Si", 0.7608, 0.4723, 0.9967], ["O", 0.518, 0.7751, 0.8216], ["Si", 0.0807, 0.4073, 0.5358], ["Er", 0.4513, 0.3407, 0.7151], ["O", 0.5065, 0.8244, 0.5329], ["Er", 0.3648, 0.5525, 0.5187], ["Er", 0.7233, 0.7723, 0.8235], ["O", 0.2464, 0.1673, 0.5967], ["O", 0.0336, 0.6452, 0.6359], ["O", 0.1147, 0.07, 0.6932], ["Er", 0.3481, 0.1566, 0.9151], ["Si", 0.0491, 0.2893, 0.9095], ["O", 0.2961, 0.9357, 0.5427], ["O", 0.6844, 0.147, 0.8772], ["O", 0.6171, 0.1167, 0.4502], ["O", 0.1744, 0.0542, 0.86], ["O", 0.7849, 0.3802, 0.8227], ["O", 0.4998, 0.0079, 0.912], ["O", 0.7117, 0.7557, 0.4929], ["O", 0.306, 0.4912, 0.9542], ["Er", 0.8215, 0.18, 0.8268], ["Er", 0.6083, 0.606, 0.6208], ["O", 0.6712, 0.8959, 0.8744], ["Si", 0.0159, 0.8931, 0.5934], ["Er", 0.1683, 0.1095, 0.5318], ["O", 0.139, 0.4253, 0.661], ["O", 0.6786, 0.7674, 0.5838], ["O", 0.0215, 0.5166, 0.5665], ["O", 0.3621, 0.6709, 0.7732], ["Si", 0.2243, 0.3854, 0.7934], ["O", 0.9103, 0.8893, 0.6301], ["Si", 0.1818, 0.4877, 0.7063], ["O", 0.059, 0.841, 0.7543], ["O", 0.8575, 0.7124, 0.6969], ["O", 0.9949, 0.9142, 0.8924], ["Er", 0.1561, 0.7102, 0.7958], ["O", 0.6997, 0.9174, 0.6814], ["Si", 0.8354, 0.271, 0.7157], ["O", 0.0351, 0.2357, 0.9576], ["O", 0.7032, 0.2211, 0.6969], ["O", 0.7073, 0.4945, 0.9474], ["Er", 0.7385, 0.9623, 0.6139], ["O", 0.2237, 0.0645, 0.7746], ["O", 0.8172, 0.415, 0.7369], ["Si", 0.077, 0.6439, 0.5856], ["Er", 0.9117, 0.5221, 0.6706], ["O", 0.3278, 0.5157, 0.6991], ["O", 0.3752, 0.15, 0.8415], ["Er", 0.0626, 0.7935, 0.6842], ["O", 0.1686, 0.2602, 0.8144], ["O", 0.5171, 0.5532, 0.4769], ["O", 0.1377, 0.8833, 0.6229], ["O", 0.3163, 0.227, 0.6699], ["O", 0.2844, 0.8491, 0.8167], ["O", 0.6176, 0.6944, 0.6929], ["O", 0.9293, 0.302, 0.6769], ["Si", 0.6483, 0.0214, 0.9025], ["Si", 0.3871, 0.8775, 0.5071], ["O", 0.8699, 0.3723, 0.9892], ["O", 0.5329, 0.3988, 0.8663], ["Er", 0.0343, 0.0341, 0.7551], ["O", 0.0105, 0.0211, 0.5683], ["O", 0.6278, 0.6325, 0.8743], ["O", 0.7097, 0.5887, 0.7929], ["Er", 0.4175, 0.7047, 0.7042], ["O", 0.1278, 0.6141, 0.9809], ["Er", 0.3195, 0.8376, 0.6107], ["O", 0.6647, 0.1243, 0.7931], ["O", 0.1032, 0.6062, 0.721], ["O", 0.2376, 0.201, 0.4786], ["Er", 0.6691, 0.2969, 0.6298], ["Si", 0.6608, 0.8264, 0.5356], ["O", 0.4748, 0.5259, 0.5734], ["O", 0.4631, 0.1486, 0.7344], ["O", 0.4292, 0.9716, 0.4707], ["Er", 0.4921, 0.5539, 0.8238], ["O", 0.0177, 0.7678, 0.5634], ["Er", 0.5316, 0.2509, 0.8198], ["O", 0.0329, 0.27, 0.5497], ["Er", 0.1954, 0.5254, 0.8934], ["Er", 0.3412, 0.4947, 0.6213], ["O", 0.3904, 0.0106, 0.6415], ["Er", 0.4983, 0.7887, 0.8947], ["Si", 0.7302, 0.786, 0.7076], ["O", 0.9834, 0.4202, 0.8978], ["O", 0.3699, 0.388, 0.4517], ["Si", 0.3715, 0.1542, 0.6258], ["O", 0.3802, 0.6054, 0.8798], ["O", 0.7855, 0.2485, 0.4863], ["O", 0.7607, 0.4793, 0.6319], ["O", 0.9652, 0.738, 0.9453], ["O", 0.0279, 0.4401, 0.4876], ["O", 0.4501, 0.8894, 0.7485], ["O", 0.0117, 0.0589, 0.4857], ["Er", 0.1105, 0.2224, 0.6494], ["O", 0.3189, 0.7568, 0.4841], ["O", 0.8866, 0.1797, 0.7527], ["Si", 0.2417, 0.129, 0.8206], ["O", 0.8776, 0.8829, 0.453], ["O", 0.7244, 0.8437, 0.7569], ["O", 0.6195, 0.1432, 0.9912], ["O", 0.724, 0.9612, 0.5414], ["O", 0.2284, 0.6502, 0.5833], ["O", 0.3735, 0.3798, 0.7894], ["Si", 0.73, 0.4477, 0.7792], ["Si", 0.0281, 0.0361, 0.8663], ["O", 0.1725, 0.3826, 0.7439], ["O", 0.2287, 0.4217, 0.5425], ["O", 0.1954, 0.3076, 0.9003], ["O", 0.2398, 0.0451, 0.9535], ["O", 0.8734, 0.7011, 0.8674], ["O", 0.7362, 0.9971, 0.9454], ["O", 0.5172, 0.6934, 0.9561], ["O", 0.775, 0.1528, 0.5987], ["O", 0.152, 0.617, 0.4555], ["O", 0.9794, 0.1734, 0.8823], ["O", 0.459, 0.2871, 0.9542], ["O", 0.4991, 0.2091, 0.6102], ["Er", 0.624, 0.0377, 0.7356], ["O", 0.4216, 0.6792, 0.6363], ["Si", 0.4042, 0.8113, 0.7905], ["Er", 0.5, 0.4919, 0.9279], ["Er", 0.3123, 0.0243, 0.7097], ["O", 0.2716, 0.8271, 0.6878], ["O", 0.9552, 0.0275, 0.8211], ["O", 0.593, 0.3942, 0.7692], ["Si", 0.987, 0.7641, 0.8944], ["Er", 0.8625, 0.1349, 0.5345], ["O", 0.1073, 0.7014, 0.8723], ["Er", 0.7914, 0.5158, 0.8829], ["O", 0.3723, 0.865, 0.9835], ["O", 0.5176, 0.4282, 0.6567], ["O", 0.1826, 0.5068, 0.8199]]}, "definitions": "The barrier for holes is the channel's valence edge less the insulator's, and that for electrons is the insulator's conduction edge less the channel's. By our own rule, the glass's valence edge passes over one filled level for every 20 anions, which in oxides usually puts it 0.2 to 0.7 eV under the highest, and with nitrogen can put it further. Its conduction edge passes over up to as many empty levels that are spread over fewer than ten atoms.", "run_times": ["r²SCAN and HSE06 on the channel's crystal in our DFT code (8 atoms): 26 s on 16 vCPUs (Intel Xeon).", "melt, quench and vibrations of the glass with PET-MAD, 6 runs (108 atoms): 852 to 1,133 s each on 4 vCPUs (Intel Xeon).", "r²SCAN relaxation of the glass in our DFT code, 6 runs (108 atoms): 168 to 344 s each on 16 vCPUs (AMD EPYC).", "levels of the glass in our DFT code, once with HSE06 and twice with dielectric-dependent PBE0, 6 runs (108 atoms): 267 to 700 s each on 16 vCPUs (AMD EPYC, Intel Xeon).", "melt and quench of the insulator on the channel with PET-MAD, 10 runs (220 atoms): 887 to 1,510 s each on 16 vCPUs (AMD EPYC, Intel Xeon).", "r²SCAN relaxation of the stack in our DFT code, 10 runs (220 atoms): 114 to 367 s each on 16 vCPUs (AMD EPYC, Intel Xeon)."]}